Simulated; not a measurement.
{"formula": "Ba2EuRuO6", "space_group": "C2/m", "property": "magnetic ground state among collinear orders", "method": {"name": "r²SCAN", "program": "dft", "known_error": "On compounds whose moments are Eu's in our tests, it told rightly whether a magnet has a net moment or is an antiferromagnet in 40 of 65, gave a net moment to 25 of the 51 antiferromagnets, and gave moments to all 6 that have no magnetic order. Its competing phases and elements may have used any of our builds. Put on one zero, their energies agreed within 0.13 meV per atom in nine of ten, but about one magnetic run in fifty ended in another state."}, "notes": ["The moments are spins alone, and a site's is that within a sphere whose radius is about 0.4 of its atom's shortest bond. That holds only a third to three quarters of a 4d or 5d ion's spin.", "A label such as O1 counts that element's sites, in the structure's order.", "r²SCAN puts Eu's filled 4f levels too high, which narrows the gap of a compound of divalent Eu or closes it, and its volume can be 5% too small. It also binds trivalent Eu too weakly, by about 0.6 eV for each Eu atom beyond its usual error, in our test against measurement.", "Beside the open 4f shell of trivalent Ce, Eu or Yb, the gap in r²SCAN usually opens at the 4f levels, and was 4 to 8 times too narrow in our tests on five oxides."], "caution": "Some of these results are doubtful; see the notes after them.", "values": {"magnetic_order": "antiferromagnetic", "kind_of_order_is_decided_in_this_method": true, "net_moment_μB_per_formula_unit": 0.0, "site_moments_μB": {"Eu": [5.91, -5.91], "Ru": [1.55, -1.55], "O1": [0.06, -0.06], "O2": [0.13, -0.13]}, "list_of_orders": [{"order": "the ground state's order (spins opposed in 2/3 of the Ru–Ru pairs at 5.96 Å and 2/3 of the Eu–Ru pairs at 4.22 Å)", "energy_meV_per_magnetic_atom": -47}, {"order": "spins opposed in 2/3 of the Ru–Ru pairs at 5.96 Å and 1/3 of the Eu–Ru pairs at 4.22 Å", "energy_meV_per_magnetic_atom": -39}, {"order": "spins opposed in half of the Ru–Ru pairs at 5.96 Å and half of the Eu–Ru pairs at 4.22 Å", "energy_meV_per_magnetic_atom": -32}, {"order": "Eu opposed to Ru (spins opposed in none of the Ru–Ru pairs at 5.96 Å and all of the Eu–Ru pairs at 4.22 Å)", "energy_meV_per_magnetic_atom": -22}, {"order": "parallel spins", "energy_meV_per_magnetic_atom": 0}]}, "structure": {"cell": {"a": 10.295, "b": 5.958, "c": 5.952, "beta": 125.12}, "sites": [["Ba", "4i", 0.25, 0, 0.7492], ["Eu", "2a", 0, 0, 0], ["Ru", "2d", 0, 0.5, 0.5], ["O", "4i", 0.2685, 0, 0.2469], ["O", "8j", 0.0113, 0.2684, 0.2795]], "relaxed_in": "r²SCAN", "starting_structure": "a guess, made by putting other elements into another crystal's structure, and relaxing or resizing it with learned potentials"}, "ground_state": {"method": "r²SCAN", "program": "dft", "energy_above_hull_meV_per_atom": 0}, "notes_on_the_results": {"notes": ["By their coarse meshes of k-points, the list's energies can be several meV off.", "Its Eu has a moment of about 6 μB, which marks it as trivalent, or nearly so. The real trivalent ion has no moment in its ground state, since its orbital moment, which is left out here, cancels its spin. r²SCAN also puts its one empty majority-spin 4f level at or just above the Fermi level, which closes any real gap or makes it far too narrow.", "Ru spins are opposed in 2/3 of the Ru–Ru pairs at 5.95 Å and in none at 8.42 Å. Eu spins are opposed in 2/3 of the Eu–Eu pairs at 5.95 Å and in none at 8.42 Å. The spins form alternating (010) layers, 3.0 Å apart.", "This is the lowest state found from nine collinear starts. The list's distances and energies, per Eu or Ru atom, are from rougher runs with fewer k-points, on the structure relaxed from parallel spins. With the two compared states relaxed and with the full k-points, this state lies 48 meV per Eu or Ru atom below parallel spins.", "The ground state leaves out spin–orbit coupling, which is strong on Ru, and can change or remove the moments, and with them the order and any gap."]}}